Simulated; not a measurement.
{"formula": "Ca3Co2Ga3", "space_group": "C2/m", "property": "altermagnetism and spin splitting", "method": {"name": "r²SCAN", "program": "dft", "known_error": "Its classing of a given order agreed with a second analysis for all 137 antiferromagnets in our tests, so it is as sure as the calculated order and structure."}, "notes": ["The remaining notes are on the crystal's structure and ground state.", "r²SCAN puts the magnetic metals Cr, Fe and Co too low in energy beside many of their compounds, so one that has been made can seem unstable, most of all where that element is among its competing phases.", "r²SCAN can give a metal moments that are too large, or that the real one lacks, and can choose the wrong order."], "structure": {"cell": {"a": 16.83, "b": 3.944, "c": 5.174, "beta": 97.92}, "sites": [["Ca", "2a", 0, 0, 0], ["Ca", "4i", 0.1552, 0, 0.5567], ["Co", "4i", 0.2227, 0, 0.0604], ["Ga", "2d", 0, 0.5, 0.5], ["Ga", "4i", 0.3588, 0, 0.9372]], "relaxed_in": "r²SCAN", "starting_structure": "a calculated one from the Alexandria database"}, "values": {"is_altermagnet": false, "largest_spin_moment_within_a_sphere_μB": 1.37}, "ground_state": {"method": "r²SCAN", "program": "dft", "energy_above_hull_meV_per_atom": 131, "magnetic_order": "antiferromagnetic"}, "notes_on_the_results": {"notes": ["In the calculated order, spins are parallel out to 3.94 Å, and opposed in all of the Co–Co pairs at 4.93 Å and in all at 5.17 Å. The real crystal's pattern can be another.", "It isn't an altermagnet, since a translation takes one spin's atoms to the other's, which makes the two spins' bands the same at every k-point. None of the orders that were searched is one."]}}